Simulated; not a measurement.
{"formula": "MnFe6Co5", "space_group": "Cmmm", "property": "orbital make-up of the electronic states", "method": {"name": "r²SCAN, with Löwdin's projections of the states", "program": "our DFT code", "known_error": "In our tests on 61 crystals, our DFT code and VASP agreed within 0.05 eV on a centre and 1 point on a share nine times in ten, but another choice of orbitals often changes a share by 10 to 60% of itself, and typically moves a centre by 0.1 eV, or by 0.3 for an early metal's d and 0.7 for a metal's p."}, "notes": ["Our DFT code projects the states on free atoms' orbitals, made orthogonal by Löwdin's method, and our own script averages over energy, so counts and shares are approximate.", "A shell's centre is the mean energy of the middle 80% of its filled states, over all its element's atoms, and its marks are the means around their 10% and 90% points. Its count includes its share of the bonds, so a formally empty shell has one too.", "Energies are from the Fermi level, and states are counted down to −12 eV. A shell may have gaps between its marks, so its centre is a mean and needn't be a level. Weight in a distant band can pull a mark far out, and the centre too.", "Densities of states are of both spins, and are converged to about 5%, except beside narrow peaks and in dips. Those at the Fermi level are averaged over about 0.1 eV, so beside a steep edge they take in its tail.", "The rest of the states lies in shells that aren't named, such as most elements' outer s, or in no orbital, as between the atoms. Most metals' empty p shells aren't projected on, so their neighbours' counts and shares take in part of that weight.", "The remaining notes are on the crystal's structure and ground state.", "r²SCAN puts the magnetic metals Cr, Fe and Co too low in energy beside many of their compounds, so one that has been made can seem unstable, most of all where that element is among its competing phases.", "r²SCAN can give a metal moments that are too large, or that the real one lacks, and can choose the wrong order."], "values": {"filled_shells": {"Mn 3d": {"electrons_per_atom": 5.9, "centre_eV": -1.82, "lower_mark_eV": -4.4, "upper_mark_eV": -0.5}, "Fe 3d": {"electrons_per_atom": 6.7, "centre_eV": -3.08, "lower_mark_eV": -5.1, "upper_mark_eV": -1.3}, "Co 3d": {"electrons_per_atom": 7.8, "centre_eV": -2.75, "lower_mark_eV": -4.8, "upper_mark_eV": -1.3}}, "states_at_the_fermi_level_per_eV_per_atom": 0.46, "mean_states_per_eV_per_atom_in_ranges_from_the_fermi_level": {"−1.5 to 0 eV": 0.91, "−0.3 to 0 eV": 0.47, "0 to 0.3 eV": 0.35, "0 to 1.5 eV": 0.82}, "shares_at_the_fermi_level_percent": {"Fe 3d": 41, "Co 3d": 23, "Mn 3d": 19, "the rest": 18}, "states_at_the_fermi_level_per_eV_per_atom_of_its_element": {"Mn 3d": 1.04, "Fe 3d": 0.38, "Co 3d": 0.25}}, "structure": {"cell": {"a": 4.027, "b": 12.09, "c": 5.694}, "sites": [["Mn", "2a", 0, 0, 0], ["Fe", "4l", 0, 0.5, 0.2558], ["Fe", "8n", 0, 0.169, 0.2528], ["Co", "2d", 0, 0, 0.5], ["Co", "4i", 0, 0.3345, 0], ["Co", "4j", 0, 0.3331, 0.5]], "relaxed_in": "r²SCAN", "starting_structure": "a calculated one from the Alexandria database"}, "ground_state": {"method": "r²SCAN", "program": "our DFT code", "energy_above_hull_meV_per_atom": 62, "magnetic_order": "ferromagnetic"}, "notes_on_the_results": {"notes": ["Within 1.5 eV of the Fermi level the density of states, per eV and atom and averaged over about 0.1 eV, is highest (1.98) at −1.25 eV. Within 1.5 eV of the Fermi level it is lowest (0.28) at +0.30 eV."]}, "run_times": {"this_property": ["Our DFT code, r²SCAN single point with density of states (12 atoms, 486 k-points, 3,468-point k-mesh for the density of states, spin-polarised): 1.8 min on 16 vCPUs (AMD EPYC)."]}}